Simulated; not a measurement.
{"formula": "Ni6Au2NS", "space_group": "R-3m", "property": "Bader charges", "method": {"name": "r²SCAN, with Bader's analysis of the density", "program": "our DFT code", "known_error": "In our tests on over 100 crystals, our DFT code's and VASP's mean charges of an element differed by 0.01 e in the median, and by about 0.3 e at most, in perchlorates, where our DFT code's match a calculation with all the electrons."}, "notes": ["A Bader charge is not an oxidation state: in a salt it's usually smaller, and in an alloy it also counts how the atoms share the space.", "Our own script averages the atoms' charges, and gives any maximum of the density on a bond between two like atoms of a non-metal or metalloid to those atoms.", "Electrons between the atoms, as in an electride, count as an atom's unless the density has a maximum there.", "The values leave out spin–orbit coupling."], "values": {"mean_charges_e": {"Ni": 0.46, "Au": -0.42, "N": -1.21, "S": -0.72}, "mean_basin_volumes_Å3": {"Ni": 10.3, "Au": 19.9, "N": 7.6, "S": 12.9}}, "structure": {"cell": {"a": 5.437, "c": 14.328}, "sites": [["Ni", "18h", 0.1654, 0.8346, 0.071], ["Au", "6c", 0, 0, 0.2402], ["N", "3a", 0, 0, 0], ["S", "3b", 0, 0, 0.5]], "relaxed_in": "r²SCAN", "starting_structure": "a calculated one from the Alexandria database"}, "ground_state": {"method": "r²SCAN", "program": "our DFT code", "energy_above_hull_meV_per_atom": 74, "magnetic_order": "none"}, "run_times": {"this_property": ["Our DFT code, r²SCAN single point with Bader charges (10 atoms, 9×9×9 k-mesh): 31 s on 4 vCPUs (AMD EPYC)."]}}